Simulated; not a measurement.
{"formula": "VMoSi", "space_group": "P-62m", "property": "relaxed structure and formation energy", "method": {"name": "r²SCAN", "program": "dft", "known_error": "On alloys and other crystals with few anions or none in our tests, it missed measured formation enthalpies by 0.05 eV per atom and volumes by 1.5% on average. Its competing phases and elements may have used any of our builds. Put on one zero, their energies agreed within 0.13 meV per atom in nine of ten, but about one magnetic run in fifty ended in another state."}, "notes": ["A learned potential took the relaxation's first steps, and DFT finished it. No distortion of lower symmetry was looked for, except any that an order of spins or orbitals brings, so the crystal may be unstable against one.", "The hull is built from a list of measured and predicted phases of these elements, in the same method. Most of those were relaxed by a learned potential and then loosely by DFT, which in a few left the potential's cell as it was.", "In our tests the cohesive energies of 22 transition metals missed by 0.4 eV per atom on average, and a compound carries its elements' errors in proportion.", "The states at the Fermi level are averaged over about 0.1 eV.", "A label such as Si1 counts that element's sites, in the structure's order.", "The formation energy is relative to bcc V, bcc Mo and diamond Si.", "Our list of phases has no other structure of this formula, so none was compared."], "values": {"formation_energy_eV_per_atom": -0.43, "energy_above_hull_meV_per_atom": 97, "cohesive_energy_eV_per_atom": 5.42, "band_gap_eV": 0.0, "states_at_fermi_level_per_eV_per_atom": 0.31, "unenhanced_sommerfeld_coefficient_mJ_per_K2_per_mol_of_atoms": 0.72, "density_g_per_cm3": 7.08, "volume_Å3_per_atom": 13.68, "magnetic_order": "none", "dimensions_of_bonding": 3, "is_polar": false, "nearest_neighbours_Å": {"V–Si": 2.35, "Mo–Si": 2.59}, "neighbours": {"V": "4 Si (2 at 2.35 and 2 at 2.50 Å), 6 Mo (2 at 2.79 and 4 at 2.83 Å) and 4 V (2 at 2.96 and 2 at 3.23 Å)", "Mo": "5 Si (4 at 2.59 and 1 at 2.65 Å), 6 V (2 at 2.79 and 4 at 2.83 Å) and 2 Mo at 3.23 Å", "Si1": "6 V at 2.35 Å and 3 Mo at 2.65 Å", "Si2": "3 V at 2.50 Å and 6 Mo at 2.59 Å"}, "shortest_distances_of_other_pairs_Å": {"Si–Si": 3.23}, "lowest_mixture_of_other_formulas": [{"formula": "V5Mo5Si6", "space_group": "Amm2", "share_of_atoms": 0.667, "formation_energy_eV_per_atom": -0.533, "structure_is_from": "Alexandria"}, {"formula": "V3Mo3Si2", "space_group": "R32", "share_of_atoms": 0.333, "formation_energy_eV_per_atom": -0.515, "structure_is_from": "the Materials Project"}], "energy_above_that_mixture_meV_per_atom": 97}, "structure": {"cell": {"a": 6.635, "c": 3.228}, "sites": [["V", "3f", 0.2577, 0, 0], ["Mo", "3g", 0.6009, 0, 0.5], ["Si", "1b", 0, 0, 0.5], ["Si", "2c", "1/3", "2/3", 0]], "relaxed_in": "r²SCAN", "before_relaxation": {"source": "a calculated one from the Alexandria database", "space_group": "P-62m", "cell": {"a": 6.694, "c": 3.225}, "sites": [["V", "3f", 0.2587, 0, 0], ["Mo", "3g", 0.603, 0, 0.5], ["Si", "1b", 0, 0, 0.5], ["Si", "2c", "1/3", "2/3", 0]]}}, "notes_on_the_results": {"notes": ["No lower state came from starting with parallel or opposed spins."]}, "run_times": {"relaxation_and_ground_state": ["The learned potential PET-OMat, first guess at the structure, which DFT may not use (9 atoms): 7 s on 4 vCPUs (AMD EPYC).", "r²SCAN single point, 11 runs: from 10 s (9 atoms, 324 k-points, light settings) to 33 s (18 atoms, 162 k-points, spin-polarised, light settings) on 4 vCPUs (Intel Xeon), summing to 3.3 min.", "r²SCAN single point, 3 runs (18 atoms, spin-polarised, light settings): from 14 s (162 k-points) to 44 s (216 k-points) on 16 vCPUs, summing to 89 s.", "r²SCAN relaxation (9 atoms, 432 k-points, 6 steps): 28 s on 4 vCPUs (Intel Xeon).", "r²SCAN single point with band energies (9 atoms, 432 k-points, bands at 162 k-points): 20 s on 4 vCPUs (Intel Xeon).", "Together these used 41 vCPU-minutes."]}}